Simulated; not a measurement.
{"formula": "Ta2O5", "space_group": "Pbam", "property": "infrared spectrum", "method": {"name": "r²SCAN, from the harmonic vibrations at Γ and the Born charges", "program": "dft", "known_error": "In our tests of r²SCAN on 200 measured infrared and Raman lines of 41 crystals, half of the frequencies were within 1.6% and nine in ten within 7%, soft ones worst, but no intensity was compared with a measurement."}, "notes": ["By symmetry, the optical modes are 6Ag + 6B1g + 3B2g + 3B3g, seen in Raman spectra alone; 3B1u + 7B2u + 7B3u, seen in infrared spectra alone; and 4Au, seen in neither.", "Only a few kinds of bond are examined in naming a mode's motion, so it may also stretch others.", "The lines are at their harmonic, transverse frequencies. Stability away from Γ wasn't calculated. Intensities are areas, averaged over directions and for a mole of the formula as it's written. A relative one has the largest as 100, and is null where symmetry forbids the line. Brackets give the direction of the field that is absorbed. Only the main shares of the kinetic energy are given.", "The values leave out spin–orbit coupling.", "The remaining notes are on the crystal's structure and ground state.", "In a wide-gap oxide of Ti, V, Nb, Ta, Mo or W, the gap in r²SCAN is typically 0 to 15% below the measured edge of absorption, by our tests."], "caution": "Some of these results are doubtful; see the notes after them.", "structure": {"cell": {"a": 5.603, "b": 12.125, "c": 3.563}, "sites": [["Ta", "4g", 0.1471, 0.1424, 0], ["O", "2a", 0, 0, 0], ["O", "4g", -0.1177, 0.2281, 0], ["O", "4h", 0.2364, 0.618, 0.5]], "relaxed_in": "r²SCAN", "starting_structure": "a calculated one from the Materials Project"}, "values": {"infrared_active_lines": 17, "strongest_line_cm-1": 624, "its_intensity_km_per_mol": 3407, "total_intensity_km_per_mol": 11430, "highest_polar_longitudinal_frequency_cm-1": 1025, "lines": [{"frequency_cm-1": 41, "symmetry": "Ag", "relative_intensity": null, "raman_active": true, "kinetic_energy": "Ta 72%, O 28%"}, {"frequency_cm-1": 53, "symmetry": "B2g", "relative_intensity": null, "raman_active": true, "kinetic_energy": "Ta 87%"}, {"frequency_cm-1": 58, "symmetry": "B3u (∥ a)", "relative_intensity": 0, "raman_active": false, "kinetic_energy": "O 88%"}, {"frequency_cm-1": 75, "symmetry": "Au", "relative_intensity": null, "raman_active": false, "kinetic_energy": "Ta 87%"}, {"frequency_cm-1": 89, "symmetry": "B3g", "relative_intensity": null, "raman_active": true, "kinetic_energy": "Ta 95%"}, {"frequency_cm-1": 145, "symmetry": "B1g", "relative_intensity": null, "raman_active": true, "kinetic_energy": "Ta 80%, O 20%"}, {"frequency_cm-1": 154, "symmetry": "B2u (∥ b)", "relative_intensity": 4, "raman_active": false, "kinetic_energy": "Ta 64%, O 36%"}, {"frequency_cm-1": 169, "symmetry": "Au", "relative_intensity": null, "raman_active": false, "kinetic_energy": "O 94%"}, {"frequency_cm-1": 179, "symmetry": "B3u (∥ a)", "relative_intensity": 3, "raman_active": false, "kinetic_energy": "Ta 78%, O 22%"}, {"frequency_cm-1": 184, "symmetry": "B2u (∥ b)", "relative_intensity": 0, "raman_active": false, "kinetic_energy": "O 83%, Ta 17%"}, {"frequency_cm-1": 200, "symmetry": "B1g", "relative_intensity": null, "raman_active": true, "kinetic_energy": "Ta 67%, O 33%"}, {"frequency_cm-1": 203, "symmetry": "Ag", "relative_intensity": null, "raman_active": true, "kinetic_energy": "O 74%, Ta 26%"}, {"frequency_cm-1": 208, "symmetry": "B3g", "relative_intensity": null, "raman_active": true, "kinetic_energy": "O 100%"}, {"frequency_cm-1": 243, "symmetry": "B2u (∥ b)", "relative_intensity": 39, "raman_active": false, "kinetic_energy": "O 87%"}, {"frequency_cm-1": 252, "symmetry": "Ag", "relative_intensity": null, "raman_active": true, "kinetic_energy": "Ta 73%, O 27%"}, {"frequency_cm-1": 267, "symmetry": "B1u (∥ c)", "relative_intensity": 23, "raman_active": false, "kinetic_energy": "O 87%"}, {"frequency_cm-1": 276, "symmetry": "B2g", "relative_intensity": null, "raman_active": true, "kinetic_energy": "O 93%"}, {"frequency_cm-1": 281, "symmetry": "B1u (∥ c)", "relative_intensity": 0, "raman_active": false, "kinetic_energy": "O 100%"}, {"frequency_cm-1": 288, "symmetry": "B3u (∥ a)", "relative_intensity": 1, "raman_active": false, "kinetic_energy": "O 96%"}, {"frequency_cm-1": 298, "symmetry": "Au", "relative_intensity": null, "raman_active": false, "kinetic_energy": "O 98%"}, {"frequency_cm-1": 333, "symmetry": "Ag", "relative_intensity": null, "raman_active": true, "kinetic_energy": "O 89%"}, {"frequency_cm-1": 342, "symmetry": "B3u (∥ a)", "relative_intensity": 6, "raman_active": false, "kinetic_energy": "O 97%"}, {"frequency_cm-1": 352, "symmetry": "B1g", "relative_intensity": null, "raman_active": true, "kinetic_energy": "O 96%"}, {"frequency_cm-1": 386, "symmetry": "B1g", "relative_intensity": null, "raman_active": true, "kinetic_energy": "O 69%, Ta 31%"}, {"frequency_cm-1": 391, "symmetry": "B2u (∥ b)", "relative_intensity": 0, "raman_active": false, "kinetic_energy": "O 96%"}, {"frequency_cm-1": 445, "symmetry": "B3u (∥ a)", "relative_intensity": 4, "raman_active": false, "kinetic_energy": "O 89%"}, {"frequency_cm-1": 449, "symmetry": "B2u (∥ b)", "relative_intensity": 0, "raman_active": false, "kinetic_energy": "O 87%"}, {"frequency_cm-1": 458, "symmetry": "Ag", "relative_intensity": null, "raman_active": true, "kinetic_energy": "O 90%"}, {"frequency_cm-1": 468, "symmetry": "B1g", "relative_intensity": null, "raman_active": true, "kinetic_energy": "O 87%"}, {"frequency_cm-1": 623, "symmetry": "B2g", "relative_intensity": null, "raman_active": true, "kinetic_energy": "O 95%", "motion": "stretches Ta–O"}, {"frequency_cm-1": 624, "symmetry": "B1u (∥ c)", "relative_intensity": 100, "raman_active": false, "kinetic_energy": "O 95%", "motion": "stretches Ta–O"}, {"frequency_cm-1": 626, "symmetry": "B3g", "relative_intensity": null, "raman_active": true, "kinetic_energy": "O 95%", "motion": "stretches Ta–O"}, {"frequency_cm-1": 627, "symmetry": "Au", "relative_intensity": null, "raman_active": false, "kinetic_energy": "O 95%", "motion": "stretches Ta–O"}, {"frequency_cm-1": 680, "symmetry": "B2u (∥ b)", "relative_intensity": 96, "raman_active": false, "kinetic_energy": "O 95%", "motion": "stretches Ta–O"}, {"frequency_cm-1": 780, "symmetry": "B3u (∥ a)", "relative_intensity": 57, "raman_active": false, "kinetic_energy": "O 94%", "motion": "stretches Ta–O"}, {"frequency_cm-1": 789, "symmetry": "Ag", "relative_intensity": null, "raman_active": true, "kinetic_energy": "O 93%", "motion": "stretches Ta–O"}, {"frequency_cm-1": 956, "symmetry": "B3u (∥ a)", "relative_intensity": 2, "raman_active": false, "kinetic_energy": "O 96%", "motion": "stretches Ta–O"}, {"frequency_cm-1": 1014, "symmetry": "B1g", "relative_intensity": null, "raman_active": true, "kinetic_energy": "O 95%", "motion": "stretches Ta–O"}, {"frequency_cm-1": 1021, "symmetry": "B2u (∥ b)", "relative_intensity": 0, "raman_active": false, "kinetic_energy": "O 98%", "motion": "stretches Ta–O"}]}, "ground_state": {"method": "r²SCAN", "program": "dft", "energy_above_hull_meV_per_atom": 114, "magnetic_order": "none"}, "notes_on_the_results": {"notes": ["The second strongest line, at 680 cm⁻¹, is 96% as strong as the strongest, so a small error could make them change places.", "The Born charges, as means over directions and each element's atoms, are 6.30 for Ta and −2.52 for O. A line's dipole needn't follow from the mean Born charges, since their principal values run from 4.37 to 7.59 for Ta and from −6.48 to −0.57 for O.", "The remaining notes are on the crystal's structure and ground state.", "The crystal's relaxation moved far from the starting structure.", "The crystal lies 114 meV per atom above another structure of this formula, one built by analogy with a form of Nb₂O₅, in space group C2/c.", "Another structure of this formula, one from the Materials Project in space group C2/m, lies 101 meV per atom below the crystal."]}, "run_times": {"this_property": ["r²SCAN DFPT Γ-point phonons, permittivity and Born charges with their ground state (14 atoms, 48 k-points, further k-points of its own for the field's response): 24 s on 16 vCPUs (AMD EPYC)."]}}